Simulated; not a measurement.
{"formula": "SrYIn6", "space_group": "P4/mmm", "property": "optical response and colour of a metal", "method": {"name": "r²SCAN", "program": "dft", "known_error": "In our tests on 21 metals, its reflectance near 633 nm missed the measured one by 4 percentage points in the median, but by 19 to 28 in copper, TiN and AuAl₂, and in an earlier test by 38 in VN."}, "notes": ["The spectrum is that of independent particles, without local fields or spin–orbit coupling. The free electrons' damping isn't calculated, but taken as 0.1 eV. The transitions between bands are smeared by 0.1 eV, and their lifetimes, which would smooth peaks and dips, are left out.", "A reflectance is a flat surface's at normal incidence, and the colour is that of its mirror reflection in daylight. They and ε are means over polarisations. The film is free-standing and has that mean ε, and the sunlight is AM1.5G. The sphere is far smaller than the wavelength, and a value for a range is a mean over photon energy.", "The lowest plasmon is taken as the first energy at which ε₁ rises through zero with an ε₂ under 2, or under 5 if that zero is sharp. The strongest peak of energy loss can lie far higher. Over 8 eV ε₁ often grazes zero, so the plasmon can be many eV wide, and another zero could have counted. Its energy hasn't been tested against measurement."], "structure": {"cell": {"a": 4.711, "c": 9.425}, "sites": [["Sr", "1a", 0, 0, 0], ["Y", "1b", 0, 0, 0.5], ["In", "1c", 0.5, 0.5, 0], ["In", "1d", 0.5, 0.5, 0.5], ["In", "4i", 0, 0.5, 0.2585]], "relaxed_in": "r²SCAN", "starting_structure": "a calculated one from the Alexandria database"}, "values": {"unscreened_plasma_energy_of_free_electrons_eV": 5.91, "least_unscreened_plasma_energy_over_polarisations_eV": 5.82, "polarisation_of_plasmon_and_onset": "none, as they are those of the mean ε", "lowest_plasmon_eV": 11.73, "interband_onset_eV": null, "reflectance_percent": {"450 nm": 72, "550 nm": 77, "633 nm": 77, "650 nm": 78}, "permittivity_at_633_nm": {"ε1": -22, "ε2": 21}, "interband_ε2": {"0.5 eV": 58, "0.75 eV": 58, "1 eV": 57, "1.25 eV": 48, "1.5 eV": 38, "2 eV": 19, "3 eV": 7.6, "5 eV": 5.2}, "plasmonic_quality_−ε1/ε2_at_633_nm": 1.1, "colour_CIELAB": {"L*": 90, "a*": -1, "b*": 4, "C*": 4}, "sunlight_absorbed_by_an_opaque_piece_percent": 24, "daylight_through_a_10_nm_film_percent": 21, "width_of_hyperbolic_range_eV": 0.0, "absorption_of_a_small_sphere_in_water_um2_per_um3": {"400 to 700 nm": 14, "700 to 1350 nm": 2.6}, "mean_interband_ε2_from_800_to_2500_nm": 52}, "ground_state": {"method": "r²SCAN", "program": "dft", "energy_above_hull_meV_per_atom": 56, "magnetic_order": "none"}, "notes_on_the_results": {"notes": ["The free electrons' plasma energy is 5.91 eV (5.8 across c and 6.1 along c). With the transitions between bands, the lowest plasmon lies at 11.73 eV, where the mean ε₁ rises through zero and ε₂, with the free electrons' part, is 0.16.", "The mean ε₂ of the transitions between bands is already over 1 at 0.3 eV, the lowest energy that is looked at, so no onset is given. A clear window, in which it stays under 1 just above the plasmon, is looked for only where the plasmon lies under 5 eV.", "At 633 nm, depending on the polarisation, it reflects 76% across c and 80% along c, a contrast of 3 points by the unrounded values.", "The absorption of a small sphere of it in water has no strong, clear peak between 0.5 and 5 eV, but rises to 102 μm² per μm³ by 5 eV. The sphere's plasmon needs ε₁ near −3.5 and a small ε₂."]}, "run_times": {"this_property": ["r²SCAN single point with independent-particle optics (8 atoms, 294 k-points, 147-point k-mesh for the optics, 120 bands, k·p interpolation between the k-points): 56 s on 4 vCPUs (AMD EPYC)."]}}